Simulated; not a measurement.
{"formula": "RbK2NaBr4", "space_group": "Cmcm", "property": "refractive index and optical absorption", "method": {"name": "r²SCAN+rVV10 by independent particles, moved to HSE06's gap, without excitons, local fields, phonons or spin–orbit coupling", "program": "dft", "known_error": "In our tests on 54 crystals with direct gaps over 1.2 eV, it missed the refractive index measured below the gap by 3% on average, while Abbe numbers were about a quarter too high, and absorption near the edge was often only half the measured."}, "notes": ["The onsets rest on HSE06's gap, which is too narrow in such halides, and leave out excitons, which lower a real edge and so take back part of that error. In our tests on five, that gap lay from 1.5 eV under the measured edge of absorption to 0.3 above it.", "The remaining notes are on the crystal's structure and ground state.", "The gap of a halide in r²SCAN+rVV10 is typically 25 to 35% too narrow, by our tests."], "caution": "Some of these results are doubtful; see the notes after them.", "structure": {"cell": {"a": 4.681, "b": 15.513, "c": 15.697}, "sites": [["Rb", "4c", 0, 0.1257, 0.25], ["K", "8f", 0, 0.37, 0.0492], ["Na", "4c", 0, 0.8615, 0.25], ["Br", "4a", 0, 0, 0], ["Br", "4c", 0, 0.458, 0.25], ["Br", "8f", 0, 0.2617, 0.6231]], "relaxed_in": "r²SCAN+rVV10", "starting_structure": "a calculated one from the Alexandria database"}, "values": {"refractive_index_at_long_wavelengths": 1.6, "electronic_permittivity": 2.57, "refractive_index_at_589_nm": 1.63, "refractive_index_at_589_nm_by_polarisation": {"along a": 1.63, "along b": 1.63, "along c": 1.62}, "birefringence_at_long_wavelengths": 0.007, "birefringence_at_589_nm": 0.007, "abbe_number": 37, "onset_of_direct_absorption_at_1_per_μm_eV": 5.3, "onset_above_band_gap_eV": 0.07, "onset_of_direct_absorption_at_10_per_μm_eV": 6.29, "direct_absorption_at_589_nm_per_μm": 0, "efficiency_of_an_ideal_solar_cell_0.5_μm_thick_by_direct_absorption_percent": 0.0}, "ground_state": {"method": "r²SCAN+rVV10", "program": "dft", "energy_above_hull_meV_per_atom": 56, "magnetic_order": "none"}, "notes_on_the_results": {"notes": ["Every transition is moved up by 0.60 eV, which makes the least direct gap 5.23 eV, as in HSE06. That is also its band gap.", "The transition across r²SCAN+rVV10's least direct gap, at Γ, is allowed: its Kane energy 2|p|²/m is 1.66 eV, as a mean over polarisations (0.00 along a, 0.00 along b and 5.0 along c). Another strong transition lies only 0.09 eV higher, and isn't counted.", "Some polarisation reaches 1 per μm at 5.24 eV, and at 5.35 eV all of them do, a spread of 0.11 eV. By axis, it is first reached at 5.35 eV along a, 5.35 eV along b and 5.24 eV along c.", "Up to 12 eV, the mean ε₂, smoothed by 0.1 eV, has peaks of 4.1 at 8.4 eV and 3.4 at 10.5 eV.", "Spin–orbit coupling, which is left out, narrows the least direct gap by 0.13 eV, and may move the onsets by as much."]}, "run_times": {"this_property": ["HSE06 single point with band energies (16 atoms, 12 k-points, bands at 3 k-points): 17 s on 16 vCPUs (Intel Xeon).", "r²SCAN+rVV10 single point with independent-particle optics (16 atoms, 40 k-points, 20-point k-mesh for the optics, 161 bands, k·p interpolation between the k-points): 77 s on 4 vCPUs (Intel Xeon).", "r²SCAN+rVV10 single point with independent-particle optics (16 atoms, 40 k-points, 1 k-point for the optics, 52 empty bands): 44 s on 4 vCPUs (Intel Xeon).", "Together these used 13 vCPU-minutes."]}}